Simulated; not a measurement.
{"formula": "Pr2MoC2", "space_group": "P4_2/mnm", "property": "optical response and colour of a metal", "method": {"name": "r²SCAN", "program": "our DFT code", "known_error": "In our tests on 21 metals, its reflectance near 633 nm missed the measured one by 4 percentage points in the median, but by 19 to 28 in copper, TiN and AuAl₂, and in an earlier test by 38 in VN."}, "notes": ["The spectrum is that of independent particles, without local fields or spin–orbit coupling. The free electrons' damping isn't calculated, but taken as 0.1 eV. The transitions between bands are smeared by 0.1 eV, and their lifetimes, which would smooth peaks and dips, are left out.", "A reflectance is a flat surface's at normal incidence, and the colour is that of its mirror reflection in daylight. They and ε are means over polarisations. The film is free-standing and has that mean ε, and the sunlight is AM1.5G. The sphere is far smaller than the wavelength, and a value for a range is a mean over photon energy.", "The 4f electrons of Pr are held in the core, so every transition from or to them is missing.", "The lowest plasmon is taken as the first energy at which ε₁ rises through zero with an ε₂ under 2, or under 5 if that zero is sharp. The strongest peak of energy loss can lie far higher. Over 8 eV ε₁ often grazes zero, so the plasmon can be many eV wide, and another zero could have counted. Its energy hasn't been tested against measurement.", "The remaining notes are on the crystal's structure and ground state.", "Pr is calculated as trivalent, with its 4f electrons held in the core, so their moment and levels are left out. Its PAW file is pslibrary's, regenerated with an added f projector that was set by agreement with VASP."], "structure": {"cell": {"a": 5.852, "c": 10.508}, "sites": [["Pr", "8j", 0.1968, 0.1968, 0.3446], ["Mo", "4f", 0.1752, 0.1752, 0], ["C", "4c", 0, 0.5, 0], ["C", "4e", 0, 0, 0.1406]], "relaxed_in": "r²SCAN", "starting_structure": "a measured one from the Crystallography Open Database"}, "values": {"unscreened_plasma_energy_of_free_electrons_eV": 2.11, "least_unscreened_plasma_energy_over_polarisations_eV": 1.19, "polarisation_of_plasmon_and_onset": "across c", "lowest_plasmon_eV": 14.08, "interband_onset_eV": null, "reflectance_percent": {"450 nm": 44, "550 nm": 44, "633 nm": 47, "650 nm": 48}, "permittivity_at_633_nm": {"ε1": 3.3, "ε2": 15}, "interband_ε2": {"0.5 eV": 34, "0.75 eV": 41, "1 eV": 41, "1.25 eV": 25, "1.5 eV": 23, "2 eV": 15, "3 eV": 14, "5 eV": 9.9}, "colour_CIELAB": {"L*": 73, "a*": 2, "b*": 1, "C*": 3}, "sunlight_absorbed_by_an_opaque_piece_percent": 48, "daylight_through_a_10_nm_film_percent": 30, "width_of_hyperbolic_range_eV": 0.0, "absorption_of_a_small_sphere_in_water_um2_per_um3": {"400 to 700 nm": 15, "700 to 1350 nm": 5.4}, "mean_interband_ε2_from_800_to_2500_nm": 33}, "ground_state": {"method": "r²SCAN", "program": "our DFT code", "energy_above_hull_meV_per_atom": 0, "magnetic_order_without_4f_moments": "none"}, "notes_on_the_results": {"notes": ["The free electrons' plasma energy is 2.11 eV (2.4 across c and 1.2 along c). The plasmon is given for light polarised across c, where the crystal conducts best. That polarisation's ε₁ first rises through zero at 0.46 eV, but with an ε₂ of 50 that is too damped to count as a plasmon. The lowest zero that is sharp, or has little loss, is the plasmon at 14.08 eV.", "Up to 8 eV, the mean ε₂ of the transitions between bands has a local peak of 41 at 0.9 eV. For light polarised across c, the ε₂ of the transitions between bands is already over 1 at 0.3 eV, the lowest energy that is looked at, so no onset is given. A clear window, in which it stays under 1 just above the plasmon, is looked for only where the plasmon lies under 5 eV.", "At 633 nm, depending on the polarisation, it reflects 49% across c and 45% along c, a contrast of 4 points.", "The absorption of a small sphere of it in water has no strong, clear peak between 0.5 and 5 eV, but rises to 49 μm² per μm³ by 5 eV. The sphere's plasmon needs ε₁ near −3.5 and a small ε₂.", "From 1.57 eV to 1.91 eV, ε₁ is negative for one polarisation and positive for another, and that is the widest of several such stretches. But to count as hyperbolic it has to be larger in size than ε₂ in both, and no such range is 0.05 eV wide. Within that stretch it comes nearest at 1.72 eV, where ε is −1.5 + 20i across c and 6.5 + 16i along c."]}, "run_times": {"this_property": ["Our DFT code, r²SCAN single point with independent-particle optics (20 atoms, 192 k-points, 165 empty bands): 46 min on 4 vCPUs (AMD EPYC)."]}}